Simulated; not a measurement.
{"formula": "ScMn4Al8", "space_group": "I4/mmm", "property": "plasma frequency and Fermi velocity", "method": {"name": "r²SCAN", "program": "The DFT code and BoltzTraP2 26.3.1", "known_error": "In our tests on 28 metals, its plasma frequencies missed the measured ones by 13% in the median and were mostly too high, most of all in the magnets Fe and FeSn, at 1.7 and 2.6 times the measured."}, "notes": ["BoltzTraP2 interpolated the bands from 6578 irreducible k-points. The sums over the Fermi surface are at 300 K, without spin–orbit coupling. The plasma frequency is Drude's, unscreened. All electrons are taken to have one mean free path λ, which isn't calculated. Correlations that make electrons heavier are left out.", "These are the figures of the magnetic order that is given, and can change much with that order.", "The remaining notes are on the crystal's structure and ground state.", "r²SCAN can give a metal moments that are too large, or that the real one lacks, and can choose the wrong order."], "caution": "The crystal's structure or ground state is in some doubt; see the notes after the results.", "structure": {"cell": {"a": 8.786, "c": 5.046}, "sites": [["Sc", "2a", 0, 0, 0], ["Mn", "8f", 0.25, 0.25, 0.25], ["Al", "8i", 0.3381, 0, 0], ["Al", "8j", 0.2813, 0.5, 0]], "relaxed_in": "r²SCAN", "starting_structure": "a measured one from the Crystallography Open Database"}, "values": {"plasma_frequency_eV": 2.66, "rms_fermi_velocity_1e5_m_per_s": 3.77, "resistivity_times_mean_free_path_1e-16_ohm_m2": 27.6, "lowest_plasma_frequency_eV": 2.29, "highest_plasma_frequency_eV": 3.27, "resistivity_times_mean_free_path_along_best_axis_1e-16_ohm_m2": 17.9, "resistivity_times_mean_free_path_along_worst_axis_1e-16_ohm_m2": 37.7}, "ground_state": {"method": "r²SCAN", "program": "dft", "energy_above_hull_meV_per_atom": 17, "magnetic_order": "antiferromagnetic"}, "notes_on_the_results": {"notes": ["The plasma frequency is 2.29 eV in the ab plane and 3.27 along c, with a root mean square of 2.66.", "The resistivity times λ is 37.7 × 10⁻¹⁶ Ω m² in the ab plane and 17.9 along c, with a harmonic mean of 27.6.", "The remaining notes are on the crystal's structure and ground state.", "Against the structure on which the magnetic orders were first compared, the lowest one's relaxation strains the crystal by up to 2.7%."]}, "run_times": {"this_property": ["r²SCAN single point with band energies, 34 runs (26 atoms, 250 k-points, spin-polarised): from 27 s (bands at 69 k-points) to 2.4 min (bands at 439 k-points) on 16 vCPUs (AMD EPYC), summing to 58 min.", "BoltzTraP2, band interpolation and Boltzmann transport, 6 runs (26 atoms, 22 bands): from 3 s (30 irreducible k-points) to 50 s (2,442 irreducible k-points) on 4 vCPUs (AMD EPYC), summing to 72 s.", "BoltzTraP2, band interpolation and Boltzmann transport (26 atoms, 22 bands, 6,578 irreducible k-points): 3.7 min on 32 vCPUs (Intel Xeon).", "Together these used 17 vCPU-hours."]}}